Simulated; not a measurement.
{"property": "core-level binding energies and their shifts (XPS)", "surface": "bare anatase TiO₂(101)", "species": "benzotriazole (benzotriazole), adsorbed whole. 1 of its N is bonded to 1 Ti of the surface. It donates 1 hydrogen bond.", "structure_from": "r²SCAN+rVV10 in our DFT code relaxed it, after a search with a learned potential. It's the lowest structure found in which the adsorbate stays whole, and its reactions, which may lead lower, weren't searched for. In that functional it lies at -1.40 eV from the clean slab and the free adsorbate.", "series": ["Core levels after adsorption of aromatic rings on bare anatase TiO₂(101), changing the ring", "Core levels after adsorption of benzotriazole on bare oxides, changing the oxide"], "slab": "The slab was cut from the bulk crystal, with 4 corrugated layers, of which the lowest is held. Its back is bare and relaxed. Here its cell has 96 O, 48 Ti, 6 C, 3 N and 5 H in all, on 1.16 nm², which makes 0.86 of the added species per nm².", "definition": "A binding energy is the energy that takes one electron out of that atom's core shell, with the other electrons relaxed and the nuclei held, as in the main line of an X-ray photoelectron spectrum (XPS). It counts from the clean face's vacuum level, with the substrate's own lines held where they are on the clean face, as spectra are aligned in practice. A measured spectrum counts from the sample's Fermi level, and so lies several eV lower, so it's the distances between the lines here, the substrate's included, that compare with one. A shift is this line less the other, so that a positive one is a higher binding energy. Its initial-state part is the change in the depth of the shell's Kohn–Sham level without a hole, and its final-state part is the rest, which is negative where the hole is better screened. Satellites, multiplets and vibrations are left out.", "method": "Plane-wave PAW DFT in VASP 6.6.1, in r²SCAN, HSE06 and PBEsol, all on that one structure, with a cutoff of 450 eV, real-space projectors, Gaussian smearing of 0.05 eV, the Γ point, and the Coulomb kernel cut off across the vacuum. The PAW files are O, Ti_sv, C, N_GW and H. Each energy is the difference of two self-consistent total energies, with and without the hole (ΔSCF). The hole is spherical and has no spin, and the rest of the core is frozen. The runs have no spin. The electron leaves the slab. Our own classical correction turns the thin slab, with a hole in every cell, into a thick solid with one hole. It treats the hole as a charge in a layered dielectric (after Komsa and Pasquarello, Phys. Rev. Lett. 110, 095505, 2013), whose permittivity is the slab's own answer to a field in r²SCAN. With a hole the bands' fillings are held, with few or no empty bands, so VASP's warnings of too few bands and of their order are expected. The energy is minimised until a step gains under 3 meV, or for at most 16 steps (twice, if those still gain over 30), in PBEsol from the ground state's orbitals, and then in each other functional from the last one's. That aims at the state which grows out of the ground state, though where the hole pulls an empty level down, electrons can drift into it. Charges are Bader's, from critic2, and count the hole's own. They're only a rough guide to a shift, since a hole makes its atom's basin swell, and the border between two atoms of one element moves easily. So a species' gain of Bader electrons overstates what the hole draws from the slab, most of all where its atom is bonded to the surface. A bond here is a distance within about 0.4 Å of the sum of two covalent radii.", "scale": "The calculation gives only differences, so each functional is made to match one measured line of each element, which no shift depends on: N 1s at 405.52 eV in NH3 gas (as given by Jana and Herbert, 2023); C 1s at 290.84 eV in CH4 gas (as given by Wang and Chong, 2025); Ti 2p3/2 at 453.8 eV from the Fermi level in titanium (as given by the X-Ray Data Booklet), with HSE06 made to match r²SCAN on TiCl4 gas instead; O 1s at 539.9 eV in H2O gas (as given by Ozaki et al., 2016). ", "known_errors": "Our lab check was on OH, water and small molecules on oxides, half of them on TiO₂. r²SCAN missed 14 measured shifts between two lines of one element in one sample by 0.30 eV on average, or 11% of their mean size (HSE06 by 0.31 eV and PBEsol by 0.29 eV), and by 1.1 at most, and had the right sign in 14 of the 14 of 0.2 eV or more. It missed 4 distances between lines of unlike elements by 0.34 eV on average, or 0.16% (HSE06 by 0.26 eV and PBEsol by 0.53 eV), and by 0.5 at most. That met our own marks. It had no case like this one, with such a species on this sort of substrate, so these values' errors may be larger. A transition metal's own line in a compound is less sure: r²SCAN missed 6 measured shifts of Ti, Cr, Fe and Co between gases by 0.45 eV on average, or 18% (HSE06 by 0.30 eV). The scale of Ti is set in a metallic crystal, and carries over to other materials less well. On such scales r²SCAN's binding energies of gases were off from measurements by -0.1 to +0.1 eV for Sn, -1.2 to -0.3 eV for Ti, -1.1 to -0.3 eV for Cr, +0.3 to +0.4 eV for Fe and +0.2 to +0.9 eV for Co (at most 0.3%), and no other element was tested. A distance between such a line and another element's has that error too, and shifts between like compounds should be surer. On the molecules by which we chose the PAW files, r²SCAN's shifts differed on average from those of all-electron PySCF, whose whole core relaxes, by 0.04 eV for N (1%; 8 molecules; 0.02 eV in the final-state part alone), 0.05 eV for C (1%; 10 molecules; 0.03 eV in the final-state part alone), 0.09 eV for Ti (3%; 3 molecules; 0.10 eV in the final-state part alone) and 0.03 eV for O (2%; 8 molecules; 0.05 eV in the final-state part alone). In tests on a few insulators and semiconductors, a line moved by 0.03 eV on average and 0.16 at most with the holes twice as far apart, at the same coverage (21 holes, in PBEsol); by 0.03 eV on average and 0.10 at most with a thicker slab (9 holes, in PBEsol); by 0.01 eV on average and 0.08 at most with a finer k-mesh (15 holes, in PBEsol); by 0.03 eV on average and 0.13 at most with a cutoff of 600 eV and exact projectors (9 holes, in r²SCAN). Between our thin slabs of one compound, the distance of the substrate's own lines from each other varies by up to about 0.4 eV (0.7 in SrTiO₃). No shift of a surface species from a free molecule was checked against measurements, and such a one also has the error of the face's vacuum level. The lines are for this coverage, and include the field of the species in the other cells. In three PBEsol tests outside metals, a quarter of the coverage moved a line by 0.14 to 0.37 eV, or 14 to 27% of the species' change to the vacuum level. A line also depends on its structure: bonds 0.02 Å shorter moved one molecule's Hf 4f by 0.22 eV.", "substrate": {"about": "Its own lines are of a hole on one atom near the clean slab's middle, which is only 6 Å under its outermost atoms, moved by their initial-state shifts to the mean of that element's atoms there.", "binding_energy_eV": {"Ti 2p3/2": {"r²SCAN": 463.4, "HSE06": 463.7, "PBEsol": 462.98}, "O 1s": {"r²SCAN": 535.58, "HSE06": 535.64, "PBEsol": 535.67}}, "electronic_permittivity_in_the_slab's_middle_in_r²SCAN": 5.3, "change_of_the_vacuum_level_from_the_clean_face's_in_r²SCAN_eV": -0.85}, "lines": [{"line": "N 1s", "atom": "N1", "which_is": "N in benzotriazole, bonded to 2 N, and to Ti of the surface", "atoms_like_it_with_itself": 1, "bond_lengths_ang": {"N": [1.29, 1.35], "surface Ti": [2.28]}, "height_over_the_clean_face's_outermost_heavy_atom_ang": 1.4, "binding_energy_eV": {"r²SCAN": 406.19, "HSE06": 406.39, "PBEsol": 406.21}, "shifts": [{"from": "free benzotriazole's N bonded to 2 N", "eV": {"r²SCAN": 0.04, "HSE06": 0.09, "PBEsol": -0.01}, "initial-state_part_in_r²SCAN_eV": 1.41, "final-state_part_in_r²SCAN_eV": -1.37}], "in_r²SCAN": {"bader_charge_without_and_with_the_hole_e": [-0.21, -0.45], "species'_gain_of_bader_electrons_with_the_hole": 0.13, "correction_for_the_hole's_images_already_included_eV": 3.84}}, {"line": "C 1s", "atom": "C2", "which_is": "C in benzotriazole, bonded to N and 2 C", "atoms_like_it_with_itself": 1, "bond_lengths_ang": {"N": [1.36], "C": [1.4, 1.41]}, "height_over_the_clean_face's_outermost_heavy_atom_ang": 3.3, "binding_energy_eV": {"r²SCAN": 291.02, "HSE06": 291.14, "PBEsol": 291.06}, "shifts": [{"from": "free benzotriazole's C bonded to N and 2 C (the one at 291.17 eV in r²SCAN, 1.38, 1.40 and 1.41 Å from its heavy neighbours)", "eV": {"r²SCAN": -0.15, "HSE06": -0.09, "PBEsol": -0.22}, "initial-state_part_in_r²SCAN_eV": 0.9, "final-state_part_in_r²SCAN_eV": -1.05}], "in_r²SCAN": {"bader_charge_without_and_with_the_hole_e": [0.49, -0.83], "species'_gain_of_bader_electrons_with_the_hole": 0.1, "correction_for_the_hole's_images_already_included_eV": 3.92}}, {"line": "C 1s", "atom": "C3", "which_is": "C in benzotriazole, bonded to N and 2 C", "atoms_like_it_with_itself": 1, "bond_lengths_ang": {"N": [1.35], "C": [1.4, 1.41]}, "height_over_the_clean_face's_outermost_heavy_atom_ang": 2.9, "binding_energy_eV": {"r²SCAN": 291.49, "HSE06": 291.63, "PBEsol": 291.5}, "shifts": [{"from": "free benzotriazole's C bonded to N and 2 C (the one at 291.79 eV in r²SCAN, 1.36, 1.39 and 1.41 Å from its heavy neighbours)", "eV": {"r²SCAN": -0.3, "HSE06": -0.25, "PBEsol": -0.37}, "initial-state_part_in_r²SCAN_eV": 0.77, "final-state_part_in_r²SCAN_eV": -1.07}], "in_r²SCAN": {"bader_charge_without_and_with_the_hole_e": [0.35, -0.79], "species'_gain_of_bader_electrons_with_the_hole": 0.11, "correction_for_the_hole's_images_already_included_eV": 3.92}}, {"line": "N 1s", "atom": "N4", "which_is": "N in benzotriazole, bonded to H, N and C", "atoms_like_it_with_itself": 1, "bond_lengths_ang": {"H": [1.04], "N": [1.35], "C": [1.35]}, "hydrogen_bonds": ["donated to O, 1.70 Å from the H"], "height_over_the_clean_face's_outermost_heavy_atom_ang": 1.8, "binding_energy_eV": {"r²SCAN": 406.25, "HSE06": 406.36, "PBEsol": 406.24}, "shifts": [{"from": "free benzotriazole's N bonded to H, C and N", "eV": {"r²SCAN": -0.67, "HSE06": -0.62, "PBEsol": -0.74}, "initial-state_part_in_r²SCAN_eV": 0.69, "final-state_part_in_r²SCAN_eV": -1.36}], "in_r²SCAN": {"bader_charge_without_and_with_the_hole_e": [-0.87, -0.93], "species'_gain_of_bader_electrons_with_the_hole": 0.13, "correction_for_the_hole's_images_already_included_eV": 3.81}}, {"line": "N 1s", "atom": "N5", "which_is": "N in benzotriazole, bonded to N and C", "atoms_like_it_with_itself": 1, "bond_lengths_ang": {"N": [1.29], "C": [1.36]}, "height_over_the_clean_face's_outermost_heavy_atom_ang": 2.2, "binding_energy_eV": {"r²SCAN": 405.0, "HSE06": 405.17, "PBEsol": 405.0}, "shifts": [{"from": "free benzotriazole's N bonded to N and C", "eV": {"r²SCAN": -0.18, "HSE06": -0.15, "PBEsol": -0.26}, "initial-state_part_in_r²SCAN_eV": 1.08, "final-state_part_in_r²SCAN_eV": -1.26}], "in_r²SCAN": {"bader_charge_without_and_with_the_hole_e": [-0.57, -0.71], "species'_gain_of_bader_electrons_with_the_hole": 0.12, "correction_for_the_hole's_images_already_included_eV": 3.84}}, {"line": "C 1s", "atom": "C6", "which_is": "C in benzotriazole, bonded to H and 2 C", "atoms_like_it_with_itself": 4, "bond_lengths_ang": {"H": [1.08], "C": [1.38, 1.4]}, "height_over_the_clean_face's_outermost_heavy_atom_ang": 4.4, "binding_energy_eV": {"r²SCAN": 290.45, "HSE06": 290.55, "PBEsol": 290.46}, "shifts": [{"from": "free benzotriazole's C bonded to H and 2 C (the mean of 4 such atoms, at 290.61 eV in r²SCAN, which lie from 290.48 to 290.77)", "eV": {"r²SCAN": -0.16, "HSE06": -0.1, "PBEsol": -0.23}, "initial-state_part_in_r²SCAN_eV": 0.77, "final-state_part_in_r²SCAN_eV": -0.93}], "in_r²SCAN": {"bader_charge_without_and_with_the_hole_e": [0.04, -1.2], "species'_gain_of_bader_electrons_with_the_hole": 0.09, "range_of_the_like_atoms'_initial-state_shifts_from_this_one_eV": [-0.1, 0.11], "correction_for_the_hole's_images_already_included_eV": 4.02}}, {"line": "Ti 2p3/2", "atom": "Ti7", "which_is": "surface Ti bonded to 5 O, and to N of the species", "atoms_like_it_with_itself": 1, "bond_lengths_ang": {"O": [1.82, 1.86, 1.97, 1.98, 2.06], "species N": [2.28]}, "height_over_the_clean_face's_outermost_heavy_atom_ang": -0.7, "doubt": "Its energy was slow to settle, probably as electrons drifted into a level that the hole pulls down. So every functional's value may include some or all of that transfer, and a measured line may be split, or lie higher. ", "binding_energy_eV": {"r²SCAN": 463.37, "HSE06": 463.67, "PBEsol": 462.98}, "shifts": [{"from": "the substrate's own line", "eV": {"r²SCAN": -0.02, "HSE06": -0.02, "PBEsol": 0.0}, "initial-state_part_in_r²SCAN_eV": -0.18, "final-state_part_in_r²SCAN_eV": 0.16}], "in_r²SCAN": {"bader_charge_without_and_with_the_hole_e": [2.3, 2.09], "correction_for_the_hole's_images_already_included_eV": 3.4}}], "agreement_of_the_functionals": {"shifts_whose_sign_they_agree_on": 4, "shifts_whose_sign_they_disagree_on": 0, "other_shifts_within_0.1_eV_of_zero_in_one_or_more": 3, "their_mean_span": "0.11 eV, or 49% of the shifts' mean size"}, "clean_face's_top_atoms'_binding_energies_in_r²SCAN_eV": ["Ti bonded to 5 O, 0.9 Å deep: 463.26", "Ti bonded to 6 O, 1.4 Å deep: 463.46"], "structure": {"about": "In Å, with z along the outward normal. The atoms with lines are numbered, and the rest of the species and the slab's nearest atoms follow.", "cell_ang": [[11.325, 0.0, 0.0], [0.0, 10.247, 0.0], [0.0, 0.0, 29.0]], "atoms": ["N1 0.00 0.00 0.00", "C2 0.91 -0.45 1.88", "C3 0.05 -1.53 1.57", "N4 -0.50 -1.19 0.39", "N5 0.83 0.46 0.88", "C6 1.67 -0.45 3.06", "Ti7 -0.17 0.92 -2.08", "C 1.54 -1.55 3.88", "C 0.69 -2.63 3.55", "C -0.07 -2.65 2.40", "H 2.11 -1.60 4.80", "H 0.63 -3.47 4.23", "H -0.72 -3.48 2.16", "H -1.11 -1.73 -0.24", "H 2.32 0.37 3.30", "O -2.04 -2.57 -1.39", "O -0.18 2.58 -1.31", "O -0.19 1.89 -3.67", "O 1.74 0.45 -2.10", "O -2.08 0.41 -2.01", "O -0.18 -1.01 -2.80", "Ti -2.06 -1.39 -2.86", "Ti -0.17 3.69 -2.76", "Ti 1.71 -1.39 -2.82", "O 1.70 -2.57 -1.39", "Ti -2.06 -4.19 -2.27", "O -0.18 -4.68 -2.02"]}, "run_times": ["the ground state of a slab in VASP, in PBEsol and then r²SCAN and then HSE06, with its answer to a field (158 atoms): 5,969 s on 16 vCPUs (Intel Xeon).", "a core hole of a slab in VASP, in PBEsol and then r²SCAN and then HSE06, 7 runs (158 atoms): 2,271 to 3,236 s each on 16 vCPUs (AMD EPYC, Intel Xeon)."]}